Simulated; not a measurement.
{"material": "amorphous HfSiO₄ on Si₃Ge", "family": "amorphous insulators on silicon, germanium and other cubic channels", "design": {"channel": "Si3Ge", "host": "Si", "guest": "Hf", "share": 0.5, "nitrogen": 0}, "what": "one periodic stack of amorphous HfSiO₄ and Si₃Ge(001), with two interfaces", "formula": "Hf20Ge24O96Si84", "method": "A stack is periodic, with two abrupt interfaces on Si₃Ge(001), and has no native oxide, interlayer, hydrogen or fixed charge. The insulator has just enough extra anions to take the electrons of the faces' cut bonds. The channel is an unstrained, ordered cell of eight atoms, and not a random alloy. The insulator was melted and quenched between the faces by the learned potential PET-MAD, with every mass set to 25 u, under restraints that keep the channel whole, its back bonds free of anions, the anions apart and the film unpolarised. Then r²SCAN relaxed it for up to about eight steps at one k-point, with the channel's inner planes held, and lined up the two sides by the potentials at their atoms. The insulator's edges are medians over 6 cells of the glass alone, which PET-MAD quenched and r²SCAN relaxed. They are from PBE0 with 1/ε∞ of exact exchange, in one snapshot of PET-MAD's zero-point and 300 K vibrations. The channel's edges are HSE06's at r²SCAN's lattice, with the valence edge raised as spin–orbit coupling raises r²SCAN's. The code is our DFT code, but for the channel's lattice and spin–orbit shift and the glass's ε∞, which are VASP's.", "check_against_measurements": {"summary": "This method failed its check, against internal photoemission from one group on 12 channels and photoemission from seven groups on silicon. Between channels, a change in the insulator's conduction edge over the channel's valence edge was 0.68 eV off (root mean square), where 0.5 was allowed and predicting no change gives 0.70. A change of insulator was 0.69 eV off for electrons, against 0.64, and 0.87 for holes, against 0.92. Without silica, both were about twice as far off as predicting no change. Against internal photoemission, the conduction edges of insulators other than silica lay 0.5 eV too low on silicon, on average, and 0.5 eV too high on germanium. Barriers for holes were 0.7 eV too high on average, and Al₂O₃'s and HfO₂'s on silicon 0.9 to 2.3 eV too high. Nine of the alloy channels weren't compared, SiGe among them. The channel's gap, which the barrier for electrons subtracts, is unchecked, as are the density, the permittivity and the bonds.", "properties": {}}, "caveats": ["The potential feels no long-range field, and it sets where the ions near the interface end up, and so the interface's dipole. Melting eight pairs again in r²SCAN moved their mean barriers by up to 0.7 eV, and the standard errors leave that out.", "A stack has a gap if r²SCAN gives it over 0.3 eV at its one k-point. The others are averaged in, and the mean is unsound if they are the majority.", "By our own rule, a cell is partly crystallised if its cations' strongest Bragg peak is over half a perfect crystal's. Glassy ones have 0.15 to 0.4 of it, and some lie between.", "The hybrid's gaps of these glasses can miss those of real films by about 2 eV either way. Silica's is 9.9 eV against a measured 8.9 (Afanas'ev and Stesmans, 2000)."], "against_photoemission": "This very pair wasn't compared. In the check's Si₀.₆Hf₀.₄O₂ on Si, the insulator's conduction edge over the channel's valence edge is 0.28 eV above one group's measured value, and the barrier for holes is 1.22 eV above one group's measured value. This design may miss by another amount.", "this_stack": {"electron_barrier_ev": 2.729, "hole_barrier_ev": 3.916, "r2scan_gap_at_one_k_point_ev": 1.126}, "mean_of_all_stacks": {"electron_barrier_ev": 2.419, "hole_barrier_ev": 4.226, "percent_with_a_gap": 80.0}, "partly_crystallised": false, "strongest_bragg_peak_of_the_cations": 0.191, "mean_atom_of_the_channel_faces": {"bonds_to_insulator_anions": 2.0, "bonds_to_insulator_cations": 0.0, "bonds_along_the_face": 0.0, "share_with_under_four_bonds": 0.0}, "largest_force_left_ev_angstrom": 0.155, "quench_ps": 13.8, "structure_from_learned_potential": {"lattice_angstrom": [[10.99, 0.0, 0.0], [0.0, 10.99, 0.0], [0.0, 0.0, 32.851]], "sites_fractional": [["Si", 0.0176, 0.0409, 0.4175], ["Si", 0.244, 0.2251, 0.4177], ["Si", 0.0197, 0.5131, 0.4213], ["Si", 0.2265, 0.7177, 0.4204], ["Si", 0.5221, 0.0504, 0.4225], ["Si", 0.7322, 0.2365, 0.4058], ["Si", 0.5321, 0.529, 0.4255], ["Si", 0.7425, 0.7427, 0.4218], ["Ge", 0.1287, 0.3729, 0.3797], ["Si", 0.3813, 0.1275, 0.3745], ["Ge", 0.1187, 0.8724, 0.3822], ["Si", 0.3818, 0.6262, 0.3813], ["Ge", 0.6125, 0.3848, 0.375], ["Si", 0.8793, 0.127, 0.371], ["Ge", 0.6199, 0.8826, 0.3834], ["Si", 0.8783, 0.6265, 0.3799], ["Si", 0.0046, 0.2552, 0.3336], ["Ge", 0.2494, 0.9953, 0.3361], ["Si", 0.9982, 0.7511, 0.3363], ["Ge", 0.2561, 0.5012, 0.3367], ["Si", 0.497, 0.2533, 0.3328], ["Ge", 0.7483, 0.9953, 0.3347], ["Si", 0.4999, 0.753, 0.3376], ["Ge", 0.7532, 0.504, 0.3351], ["Si", 0.1236, 0.1264, 0.2927], ["Si", 0.3764, 0.3736, 0.2927], ["Si", 0.1236, 0.6264, 0.2927], ["Si", 0.3764, 0.8736, 0.2927], ["Si", 0.6236, 0.1264, 0.2927], ["Si", 0.8764, 0.3736, 0.2927], ["Si", 0.6236, 0.6264, 0.2927], ["Si", 0.8764, 0.8736, 0.2927], ["Si", 0.9986, 0.0014, 0.2518], ["Si", 0.2514, 0.2486, 0.2518], ["Si", 0.9986, 0.5014, 0.2518], ["Si", 0.2514, 0.7486, 0.2518], ["Si", 0.4986, 0.0014, 0.2518], ["Si", 0.7514, 0.2486, 0.2518], ["Si", 0.4986, 0.5014, 0.2518], ["Si", 0.7514, 0.7486, 0.2518], ["Ge", 0.1236, 0.3736, 0.21], ["Si", 0.3764, 0.1264, 0.21], ["Ge", 0.1236, 0.8736, 0.21], ["Si", 0.3764, 0.6264, 0.21], ["Ge", 0.6236, 0.3736, 0.21], ["Si", 0.8764, 0.1264, 0.21], ["Ge", 0.6236, 0.8736, 0.21], ["Si", 0.8764, 0.6264, 0.21], ["Si", 0.9986, 0.2486, 0.1673], ["Ge", 0.2514, 0.0014, 0.1673], ["Si", 0.9986, 0.7486, 0.1673], ["Ge", 0.2514, 0.5014, 0.1673], ["Si", 0.4986, 0.2486, 0.1673], ["Ge", 0.7514, 0.0014, 0.1673], ["Si", 0.4986, 0.7486, 0.1673], ["Ge", 0.7514, 0.5014, 0.1673], ["Si", 0.1236, 0.1264, 0.1255], ["Si", 0.3764, 0.3736, 0.1255], ["Si", 0.1236, 0.6264, 0.1255], ["Si", 0.3764, 0.8736, 0.1255], ["Si", 0.6236, 0.1264, 0.1255], ["Si", 0.8764, 0.3736, 0.1255], ["Si", 0.6236, 0.6264, 0.1255], ["Si", 0.8764, 0.8736, 0.1255], ["Si", 0.0025, 0.9921, 0.0852], ["Si", 0.2554, 0.247, 0.0838], ["Si", 0.9986, 0.4991, 0.0854], ["Si", 0.2428, 0.7572, 0.0841], ["Si", 0.4996, 0.0011, 0.0805], ["Si", 0.7492, 0.2515, 0.0864], ["Si", 0.4988, 0.499, 0.0867], ["Si", 0.7477, 0.7535, 0.0817], ["Ge", 0.1208, 0.3683, 0.0445], ["Si", 0.3779, 0.1317, 0.038], ["Ge", 0.1081, 0.8632, 0.0363], ["Si", 0.3764, 0.6308, 0.0493], ["Ge", 0.6147, 0.3662, 0.045], ["Si", 0.8775, 0.1234, 0.0498], ["Ge", 0.6181, 0.8706, 0.0338], ["Si", 0.8768, 0.6224, 0.0438], ["Si", 0.0096, 0.2247, 0.0069], ["Ge", 0.2232, 0.0205, 0.0001], ["Si", 0.0114, 0.6934, 0.9939], ["Ge", 0.244, 0.5133, 0.0086], ["Si", 0.5286, 0.2322, 0.9954], ["Ge", 0.7536, 0.0274, 0.9988], ["Si", 0.4969, 0.7124, 0.9975], ["Ge", 0.7248, 0.5151, 0.0063], ["O", 0.6578, 0.7091, 0.7398], ["Hf", 0.8346, 0.7057, 0.6094], ["O", 0.7898, 0.3418, 0.6485], ["O", 0.2627, 0.7536, 0.5451], ["O", 0.4013, 0.8943, 0.6127], ["O", 0.6743, 0.3497, 0.5771], ["Hf", 0.6402, 0.6751, 0.5074], ["Si", 0.305, 0.2004, 0.7683], ["O", 0.0812, 0.1868, 0.8351], ["O", 0.6142, 0.6265, 0.9914], ["O", 0.4143, 0.6239, 0.6091], ["O", 0.9214, 0.0241, 0.6438], ["O", 0.8777, 0.0144, 0.532], ["O", 0.6341, 0.6428, 0.4376], ["Si", 0.9071, 0.4281, 0.7561], ["O", 0.1355, 0.6176, 0.9879], ["Hf", 0.5981, 0.398, 0.5253], ["O", 0.5228, 0.5368, 0.9124], ["O", 0.9986, 0.1744, 0.9057], ["O", 0.9018, 0.7445, 0.7681], ["O", 0.9746, 0.4586, 0.4656], ["Hf", 0.4783, 0.9609, 0.7572], ["Si", 0.1912, 0.0604, 0.5367], ["O", 0.2011, 0.9507, 0.5041], ["O", 0.1115, 0.1345, 0.9881], ["O", 0.4287, 0.9927, 0.8144], ["O", 0.1728, 0.9524, 0.6671], ["O", 0.7668, 0.2461, 0.9093], ["O", 0.3981, 0.4447, 0.6633], ["O", 0.4815, 0.449, 0.7467], ["O", 0.8275, 0.5297, 0.6001], ["O", 0.7525, 0.4621, 0.9567], ["O", 0.376, 0.1571, 0.6634], ["O", 0.7135, 0.6544, 0.8295], ["Hf", 0.1239, 0.6391, 0.772], ["O", 0.2367, 0.1556, 0.8992], ["Hf", 0.6488, 0.792, 0.679], ["O", 0.6648, 0.9606, 0.7786], ["O", 0.7781, 0.719, 0.5443], ["O", 0.7864, 0.1473, 0.6978], ["Si", 0.1969, 0.804, 0.5047], ["O", 0.1264, 0.6118, 0.4304], ["Hf", 0.9246, 0.7188, 0.7061], ["O", 0.939, 0.6803, 0.9509], ["O", 0.3127, 0.2505, 0.4608], ["O", 0.1335, 0.1291, 0.4264], ["O", 0.1578, 0.011, 0.5813], ["O", 0.5126, 0.483, 0.4709], ["Hf", 0.4209, 0.7639, 0.5727], ["O", 0.679, 0.7942, 0.6205], ["O", 0.1034, 0.7698, 0.7288], ["O", 0.9855, 0.0546, 0.721], ["O", 0.8541, 0.4754, 0.8012], ["O", 0.8283, 0.9105, 0.8285], ["Si", 0.4798, 0.552, 0.645], ["O", 0.2656, 0.9694, 0.9516], ["O", 0.6143, 0.5038, 0.6348], ["Hf", 0.6524, 0.3802, 0.9181], ["Hf", 0.1415, 0.9508, 0.7318], ["Hf", 0.998, 0.1486, 0.7844], ["O", 0.0539, 0.7697, 0.5003], ["O", 0.0451, 0.9635, 0.7883], ["Hf", 0.3412, 0.4382, 0.7869], ["O", 0.8378, 0.0513, 0.9522], ["O", 0.8833, 0.2483, 0.5029], ["Si", 0.8589, 0.3734, 0.478], ["Si", 0.9588, 0.6533, 0.9021], ["O", 0.9996, 0.3195, 0.7642], ["Si", 0.872, 0.031, 0.69], ["Hf", 0.7462, 0.7877, 0.7872], ["Si", 0.3989, 0.1713, 0.4924], ["O", 0.2862, 0.5931, 0.7522], ["O", 0.6672, 0.4562, 0.859], ["Hf", 0.4278, 0.2997, 0.6974], ["O", 0.5021, 0.66, 0.6815], ["Si", 0.7869, 0.5254, 0.841], ["O", 0.8119, 0.8929, 0.7007], ["Hf", 0.8984, 0.8372, 0.5191], ["Si", 0.7276, 0.4297, 0.6142], ["Si", 0.1178, 0.2231, 0.8808], ["Si", 0.3882, 0.5658, 0.9324], ["Si", 0.7455, 0.2892, 0.6919], ["O", 0.9412, 0.7796, 0.8803], ["O", 0.4121, 0.6976, 0.9555], ["O", 0.5092, 0.2502, 0.5091], ["O", 0.5307, 0.7987, 0.5248], ["O", 0.0817, 0.1474, 0.5209], ["O", 0.3201, 0.9392, 0.7247], ["O", 0.3299, 0.2705, 0.811], ["O", 0.9884, 0.7648, 0.6505], ["O", 0.5328, 0.93, 0.6932], ["O", 0.4508, 0.053, 0.4662], ["O", 0.8684, 0.5516, 0.881], ["Hf", 0.0504, 0.9234, 0.6209], ["O", 0.9201, 0.2739, 0.9712], ["O", 0.4151, 0.9933, 0.8932], ["O", 0.4293, 0.1478, 0.7479], ["O", 0.1872, 0.1167, 0.7618], ["O", 0.1737, 0.9381, 0.8771], ["O", 0.7555, 0.4539, 0.4999], ["O", 0.6311, 0.0342, 0.8535], ["O", 0.95, 0.0341, 0.4619], ["O", 0.4552, 0.567, 0.8128], ["O", 0.6266, 0.125, 0.9898], ["O", 0.319, 0.1318, 0.5318], ["Si", 0.8782, 0.1837, 0.9332], ["O", 0.6017, 0.285, 0.6944], ["O", 0.6414, 0.1397, 0.429], ["Hf", 0.04, 0.8793, 0.8423], ["O", 0.0912, 0.5962, 0.8944], ["Si", 0.7379, 0.0251, 0.8187], ["O", 0.2824, 0.3234, 0.739], ["O", 0.2745, 0.7612, 0.4647], ["O", 0.9827, 0.5472, 0.7371], ["O", 0.7904, 0.6599, 0.6724], ["O", 0.7847, 0.784, 0.4679], ["Si", 0.9467, 0.1151, 0.505], ["Hf", 0.4784, 0.6338, 0.743], ["Hf", 0.3649, 0.9823, 0.6638], ["O", 0.5307, 0.8089, 0.8594], ["O", 0.3277, 0.4716, 0.9638], ["O", 0.7985, 0.3809, 0.7273], ["O", 0.9567, 0.8203, 0.578], ["O", 0.1878, 0.5075, 0.8215], ["O", 0.5225, 0.3038, 0.9524], ["O", 0.3139, 0.5605, 0.889], ["O", 0.5617, 0.5631, 0.5451], ["Hf", 0.5435, 0.63, 0.8573], ["O", 0.8098, 0.3261, 0.4347], ["O", 0.148, 0.3682, 0.8857], ["Si", 0.1821, 0.5051, 0.8716], ["Si", 0.5003, 0.9569, 0.855], ["Si", 0.2715, 0.0126, 0.9042], ["O", 0.1276, 0.7457, 0.818], ["O", 0.4555, 0.7878, 0.7708], ["O", 0.823, 0.137, 0.8055]]}, "structure_after_r2scan": {"lattice_angstrom": [[10.99, 0.0, 0.0], [0.0, 10.99, 0.0], [0.0, 0.0, 32.851]], "sites_fractional": [["Si", 0.0186, 0.0411, 0.4166], ["Si", 0.2456, 0.224, 0.4166], ["Si", 0.0202, 0.514, 0.4205], ["Si", 0.2265, 0.7181, 0.4193], ["Si", 0.5249, 0.05, 0.4202], ["Si", 0.7345, 0.236, 0.4044], ["Si", 0.5296, 0.5261, 0.4232], ["Si", 0.7385, 0.738, 0.4215], ["Ge", 0.1286, 0.3724, 0.3796], ["Si", 0.3828, 0.1284, 0.3734], ["Ge", 0.1178, 0.872, 0.382], ["Si", 0.3819, 0.6269, 0.3806], ["Ge", 0.615, 0.3847, 0.3742], ["Si", 0.8806, 0.1263, 0.3702], ["Ge", 0.6207, 0.8803, 0.3831], ["Si", 0.877, 0.6253, 0.3802], ["Si", 0.0052, 0.255, 0.3331], ["Ge", 0.2494, 0.9959, 0.3357], ["Si", 0.9972, 0.7502, 0.336], ["Ge", 0.2558, 0.5015, 0.3361], ["Si", 0.4982, 0.2544, 0.3321], ["Ge", 0.7483, 0.9952, 0.3342], ["Si", 0.5, 0.7526, 0.3368], ["Ge", 0.754, 0.5043, 0.3342], ["Si", 0.1236, 0.1264, 0.2927], ["Si", 0.3764, 0.3736, 0.2927], ["Si", 0.1236, 0.6264, 0.2927], ["Si", 0.3764, 0.8736, 0.2927], ["Si", 0.6236, 0.1264, 0.2927], ["Si", 0.8764, 0.3736, 0.2927], ["Si", 0.6236, 0.6264, 0.2927], ["Si", 0.8764, 0.8736, 0.2927], ["Si", 0.9986, 0.0014, 0.2518], ["Si", 0.2514, 0.2486, 0.2518], ["Si", 0.9986, 0.5014, 0.2518], ["Si", 0.2514, 0.7486, 0.2518], ["Si", 0.4986, 0.0014, 0.2518], ["Si", 0.7514, 0.2486, 0.2518], ["Si", 0.4986, 0.5014, 0.2518], ["Si", 0.7514, 0.7486, 0.2518], ["Ge", 0.1236, 0.3736, 0.21], ["Si", 0.3764, 0.1264, 0.21], ["Ge", 0.1236, 0.8736, 0.21], ["Si", 0.3764, 0.6264, 0.21], ["Ge", 0.6236, 0.3736, 0.21], ["Si", 0.8764, 0.1264, 0.21], ["Ge", 0.6236, 0.8736, 0.21], ["Si", 0.8764, 0.6264, 0.21], ["Si", 0.9986, 0.2486, 0.1673], ["Ge", 0.2514, 0.0014, 0.1673], ["Si", 0.9986, 0.7486, 0.1673], ["Ge", 0.2514, 0.5014, 0.1673], ["Si", 0.4986, 0.2486, 0.1673], ["Ge", 0.7514, 0.0014, 0.1673], ["Si", 0.4986, 0.7486, 0.1673], ["Ge", 0.7514, 0.5014, 0.1673], ["Si", 0.1236, 0.1264, 0.1255], ["Si", 0.3764, 0.3736, 0.1255], ["Si", 0.1236, 0.6264, 0.1255], ["Si", 0.3764, 0.8736, 0.1255], ["Si", 0.6236, 0.1264, 0.1255], ["Si", 0.8764, 0.3736, 0.1255], ["Si", 0.6236, 0.6264, 0.1255], ["Si", 0.8764, 0.8736, 0.1255], ["Si", 0.0029, 0.9912, 0.0849], ["Si", 0.2552, 0.2474, 0.0837], ["Si", 0.9996, 0.4985, 0.0852], ["Si", 0.2438, 0.7559, 0.084], ["Si", 0.5003, 0.0008, 0.0805], ["Si", 0.7501, 0.2507, 0.0865], ["Si", 0.5, 0.4981, 0.0866], ["Si", 0.7483, 0.7528, 0.0815], ["Ge", 0.1216, 0.3688, 0.0436], ["Si", 0.3788, 0.1312, 0.0378], ["Ge", 0.1103, 0.8629, 0.0355], ["Si", 0.3775, 0.6296, 0.049], ["Ge", 0.617, 0.3661, 0.0446], ["Si", 0.8791, 0.1241, 0.0497], ["Ge", 0.6196, 0.8711, 0.0331], ["Si", 0.8778, 0.6218, 0.0432], ["Si", 0.0116, 0.2236, 0.0066], ["Ge", 0.2252, 0.0205, 0.0001], ["Si", 0.0144, 0.6926, 0.994], ["Ge", 0.2459, 0.5133, 0.0082], ["Si", 0.5303, 0.2315, 0.9961], ["Ge", 0.7549, 0.0294, 0.9993], ["Si", 0.5011, 0.7097, 0.998], ["Ge", 0.7284, 0.5126, 0.0057], ["O", 0.6633, 0.7118, 0.7401], ["Hf", 0.8399, 0.7092, 0.6092], ["O", 0.7899, 0.342, 0.6448], ["O", 0.2629, 0.7564, 0.5441], ["O", 0.4005, 0.8955, 0.6128], ["O", 0.6709, 0.3628, 0.5736], ["Hf", 0.6417, 0.6911, 0.5077], ["Si", 0.3097, 0.2027, 0.7678], ["O", 0.0851, 0.1901, 0.8347], ["O", 0.6165, 0.6228, 0.9903], ["O", 0.4195, 0.6283, 0.6085], ["O", 0.9282, 0.0257, 0.6429], ["O", 0.8828, 0.016, 0.5318], ["O", 0.6281, 0.6412, 0.4388], ["Si", 0.911, 0.4287, 0.7548], ["O", 0.1385, 0.6175, 0.9867], ["Hf", 0.5923, 0.4022, 0.5209], ["O", 0.5269, 0.5351, 0.9124], ["O", 0.0008, 0.1743, 0.9049], ["O", 0.9031, 0.7498, 0.7669], ["O", 0.9743, 0.4602, 0.4648], ["Hf", 0.4828, 0.962, 0.7568], ["Si", 0.1911, 0.0603, 0.5349], ["O", 0.1907, 0.9494, 0.5025], ["O", 0.113, 0.1335, 0.9875], ["O", 0.433, 0.9918, 0.8138], ["O", 0.1769, 0.9557, 0.6669], ["O", 0.7694, 0.2444, 0.9093], ["O", 0.4038, 0.4473, 0.6625], ["O", 0.4876, 0.4475, 0.7461], ["O", 0.8315, 0.5342, 0.5988], ["O", 0.7551, 0.4605, 0.9555], ["O", 0.381, 0.1597, 0.6633], ["O", 0.7193, 0.6531, 0.8296], ["Hf", 0.1319, 0.6384, 0.7711], ["O", 0.2401, 0.1552, 0.8983], ["Hf", 0.6538, 0.7957, 0.679], ["O", 0.6692, 0.9614, 0.7783], ["O", 0.7801, 0.725, 0.5447], ["O", 0.7922, 0.1512, 0.6956], ["Si", 0.1949, 0.8026, 0.5035], ["O", 0.1281, 0.6111, 0.4296], ["Hf", 0.9303, 0.7203, 0.7057], ["O", 0.9428, 0.6806, 0.9502], ["O", 0.3153, 0.2473, 0.4599], ["O", 0.1361, 0.127, 0.4253], ["O", 0.1595, 0.013, 0.58], ["O", 0.5038, 0.4623, 0.4656], ["Hf", 0.42, 0.7685, 0.5721], ["O", 0.6861, 0.8, 0.6209], ["O", 0.1089, 0.7705, 0.7284], ["O", 0.9896, 0.0551, 0.7206], ["O", 0.8539, 0.4739, 0.7995], ["O", 0.8329, 0.9122, 0.8283], ["Si", 0.4844, 0.556, 0.6445], ["O", 0.267, 0.9695, 0.9512], ["O", 0.6194, 0.5104, 0.6336], ["Hf", 0.6535, 0.377, 0.9182], ["Hf", 0.1464, 0.9526, 0.7315], ["Hf", 0.0029, 0.1499, 0.7842], ["O", 0.0531, 0.7633, 0.4992], ["O", 0.0514, 0.9657, 0.7885], ["Hf", 0.3488, 0.4394, 0.7871], ["O", 0.8418, 0.051, 0.9527], ["O", 0.8848, 0.2508, 0.5028], ["Si", 0.8591, 0.3737, 0.4768], ["Si", 0.9643, 0.6526, 0.9017], ["O", 0.0026, 0.3195, 0.7629], ["Si", 0.8772, 0.0341, 0.689], ["Hf", 0.7501, 0.7887, 0.7882], ["Si", 0.4032, 0.1675, 0.4908], ["O", 0.2943, 0.5928, 0.7517], ["O", 0.6721, 0.455, 0.8589], ["Hf", 0.433, 0.3031, 0.697], ["O", 0.5078, 0.6619, 0.6813], ["Si", 0.7916, 0.5229, 0.8406], ["O", 0.8159, 0.8971, 0.6994], ["Hf", 0.9027, 0.8394, 0.5189], ["Si", 0.729, 0.4345, 0.6115], ["Si", 0.1208, 0.2238, 0.8808], ["Si", 0.3926, 0.5658, 0.9324], ["Si", 0.7502, 0.2924, 0.6891], ["O", 0.9448, 0.778, 0.8792], ["O", 0.4175, 0.6977, 0.9553], ["O", 0.513, 0.2451, 0.5086], ["O", 0.535, 0.814, 0.5271], ["O", 0.0846, 0.1514, 0.5195], ["O", 0.3244, 0.9416, 0.7245], ["O", 0.3362, 0.2716, 0.8106], ["O", 0.9937, 0.7671, 0.65], ["O", 0.5374, 0.9332, 0.6926], ["O", 0.4542, 0.0499, 0.4641], ["O", 0.8779, 0.5495, 0.8792], ["Hf", 0.0566, 0.9252, 0.6204], ["O", 0.9246, 0.2749, 0.9705], ["O", 0.4183, 0.992, 0.8927], ["O", 0.4337, 0.1492, 0.7475], ["O", 0.1913, 0.12, 0.7607], ["O", 0.1788, 0.9369, 0.8763], ["O", 0.7518, 0.4534, 0.4967], ["O", 0.6349, 0.0336, 0.8531], ["O", 0.9508, 0.0375, 0.4612], ["O", 0.4671, 0.5681, 0.8117], ["O", 0.6291, 0.1256, 0.9878], ["O", 0.3225, 0.1241, 0.5296], ["Si", 0.8815, 0.1832, 0.9334], ["O", 0.6066, 0.2885, 0.6929], ["O", 0.6439, 0.1387, 0.4274], ["Hf", 0.0449, 0.8788, 0.842], ["O", 0.0985, 0.599, 0.8941], ["Si", 0.7418, 0.0263, 0.8184], ["O", 0.2871, 0.3265, 0.7391], ["O", 0.2746, 0.7619, 0.4638], ["O", 0.9879, 0.5488, 0.7372], ["O", 0.7955, 0.663, 0.6723], ["O", 0.7834, 0.7844, 0.4672], ["Si", 0.9489, 0.118, 0.5045], ["Hf", 0.4876, 0.633, 0.7429], ["Hf", 0.3689, 0.9855, 0.6639], ["O", 0.5367, 0.808, 0.8581], ["O", 0.3288, 0.4719, 0.963], ["O", 0.8061, 0.3848, 0.7239], ["O", 0.9628, 0.8221, 0.5771], ["O", 0.1944, 0.5081, 0.8214], ["O", 0.5235, 0.3037, 0.9528], ["O", 0.3204, 0.5605, 0.8882], ["O", 0.5516, 0.5714, 0.5383], ["Hf", 0.5498, 0.6287, 0.8579], ["O", 0.815, 0.3222, 0.4336], ["O", 0.151, 0.3693, 0.8856], ["Si", 0.1876, 0.5057, 0.8716], ["Si", 0.5042, 0.956, 0.8547], ["Si", 0.2749, 0.0121, 0.9041], ["O", 0.1294, 0.7448, 0.8168], ["O", 0.4581, 0.7887, 0.7688], ["O", 0.8272, 0.1374, 0.8047]]}, "definitions": "The barrier for holes is the channel's valence edge less the insulator's, and that for electrons is the insulator's conduction edge less the channel's. By our own rule, the glass's valence edge passes over one filled level for every 20 anions, which in oxides usually puts it 0.2 to 0.7 eV under the highest, and with nitrogen can put it further. Its conduction edge passes over up to as many empty levels that are spread over fewer than ten atoms.", "run_times": ["r²SCAN and HSE06 on the channel's crystal in our DFT code (8 atoms): 120 s on 16 vCPUs (Intel Xeon).", "melt, quench and vibrations of the glass with PET-MAD, 6 runs (108 atoms): 848 to 2,033 s each on 4 vCPUs (AMD EPYC, Intel Xeon).", "r²SCAN relaxation of the glass in our DFT code, 6 runs (108 atoms): 125 to 521 s each on 16 vCPUs (AMD EPYC, Intel Xeon).", "levels of the glass in our DFT code, once with HSE06 and twice with dielectric-dependent PBE0, 6 runs (108 atoms): 339 to 556 s each on 16 vCPUs (AMD EPYC).", "melt and quench of the insulator on the channel with PET-MAD, 10 runs (224 atoms): 1,033 to 1,814 s each on 16 vCPUs (AMD EPYC).", "r²SCAN relaxation of the stack in our DFT code, 10 runs (224 atoms): 149 to 433 s each on 16 vCPUs (AMD EPYC, Intel Xeon)."]}